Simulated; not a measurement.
{"formula": "ZrW2O8", "space_group": "P2_13", "property": "relaxed structure and ground state", "method": {"name": "r²SCANh", "program": "dft", "in_general": "The crystal is relaxed with density functional theory in a plane-wave PAW code, using r²SCANh, a hybrid of r²SCAN with a tenth of exact exchange, with spin. DFT starts from a learned potential's guess (PET-MAD or PET-OMat) where that lies near the starting structure, and from the starting structure too where the guess goes far. A few collinear magnetic orders are tried wherever a moment survives, and the relaxation keeps the starting symmetry unless such an order lowers it. All this is at 0 K, for perfectly ordered crystals, without zero-point energy, spin–orbit coupling, a Hubbard U or long-range dispersion forces. Here r²SCAN relaxes each crystal first and searches its magnetic orders. r²SCANh then relaxes it again on a coarser k-mesh, and its energy is corrected to the usual mesh by the change that r²SCAN shows between the two. That leaves an error of about 2 meV per atom in an insulator, and up to 20 in a metal. Where both functionals give a crystal no moments and a gap of over 0.15 eV, and r²SCAN shows that the coarser mesh displaces its structure, that is corrected in the same way."}, "values": {"volume_Å3_per_atom": 17.64, "density_g_per_cm3": 5.02, "formation_energy_eV_per_atom": -2.639, "band_gap_eV": 5.05, "least_direct_gap_eV": 5.12, "magnetic_order": "none"}, "structure": {"cell": {"a": 9.19}, "sites": [["Zr", "4a", 0.2515, 0.2515, 0.2515], ["W", "4a", 0.5916, 0.5916, 0.5916], ["W", "4a", 0.8498, 0.8498, 0.8498], ["O", "4a", 0.4845, 0.4845, 0.4845], ["O", "4a", 0.7412, 0.7412, 0.7412], ["O", "12b", 0.0359, 0.8065, 0.8167], ["O", "12b", 0.044, 0.3036, 0.1881]], "relaxed_in": "r²SCANh", "starting_structure": "a measured one from the Crystallography Open Database", "before_relaxation": {"space_group": "P2_13", "cell": {"a": 9.155}, "sites": [["Zr", "4a", 0.2515, 0.2515, 0.2515], ["W", "4a", 0.5913, 0.5913, 0.5913], ["W", "4a", 0.8509, 0.8509, 0.8509], ["O", "4a", 0.4833, 0.4833, 0.4833], ["O", "4a", 0.7414, 0.7414, 0.7414], ["O", "12b", 0.0381, 0.8058, 0.82], ["O", "12b", 0.0427, 0.3026, 0.1883]]}}, "measured": ["Measured at an unlisted temperature: a = 9.155 Å (Acta Crystallographica C 51, 2210, 1995; COD 1000396). The relaxed volume is 1.1% larger. In the measured cell, the relaxed fractional coordinates put every atom within 0.04 Å of its measured place."], "notes_on_the_results": {"notes": ["Relaxed ZrW₂O₈: space group P2_13, 44 atoms in the primitive cell, 17.64 Å³ per atom, 5.02 g/cm³", "Neighbours: Zr has 6 O (3 at 2.05 and 3 at 2.11 Å) [ZrO₆ octahedron]. W1 has 5 O (1 at 1.71, 3 at 1.81 and 1 at 2.38 Å). W2 has 4 O (1 at 1.73 and 3 at 1.78 Å) [WO₄ tetrahedron]. O1 has 1 W at 1.71 Å. O2 has 2 W at 1.73 and 2.38 Å (180° apart). O3 and O4 have 1 W at 1.78 to 1.81 Å and 1 Zr at 2.05 to 2.11 Å (W–O–Zr 155 to 173°). The shortest Zr–W distance is 3.77 Å.", "Formation energy: −2.639 eV per atom, from ω-Zr (space group P6/mmm; r²SCANh puts this form 13 meV per atom lower than hcp Zr), bcc W (space group Im-3m) and O₂ molecules.", "Magnetism: no moments.", "r²SCAN had relaxed the crystal to 17.75 Å³ per atom.", "Band gap (r²SCANh): 5.05 eV, indirect, from R to a point near k = (0.43, 0, 0). The least direct gap is 5.12 eV, at a point near k = (0.43, 0, 0). On this structure r²SCAN's gap is 4.21 eV, and its least direct gap is 4.28 eV. Here k is in the reciprocal axes of the conventional cell."]}, "run_times": {"this_calculation": ["The learned potential PET-MAD, first guess at the structure, which DFT may not use (44 atoms): 13 s on 4 vCPUs (Intel Xeon).", "r²SCAN single point, 4 runs (44 atoms): from 9 s (4 k-points) to 2.1 min (3×3×3 k-mesh, spin-polarised) on 4 vCPUs, summing to 3.8 min.", "r²SCAN relaxation (44 atoms, 3×3×3 k-mesh, 6 steps): 35 s on 4 vCPUs (AMD EPYC 9R45).", "r²SCANh relaxation (44 atoms, 4 k-points, 5 steps): 81 s on 16 vCPUs (Intel Xeon).", "r²SCAN single point with band energies, 3 runs (44 atoms, 3×3×3 k-mesh): from 75 s (bands at 34 k-points) to 3.0 min (bands at 32 k-points) on 4 vCPUs, summing to 6.3 min.", "r²SCANh single point with band energies (44 atoms, 2×2×2 k-mesh, bands at 1 k-point): 50 s on 16 vCPUs (AMD EPYC).", "Together these used 78 vCPU-minutes."]}}